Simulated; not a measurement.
{"material": "amorphous In₇₁Al₂₂Zn₇ oxide", "nominal_atomic_percent": {"Al": 8.92, "In": 28.8, "O": 59.43, "Zn": 2.84}, "how_its_cells_were_made": "The learned potential PET-MAD-S 1.6 cooled 6 melts of about 101 atoms (starting temperature 3500 to 3900 K) at 76 to 85 K/ps, with its pressure corrected to DFT's, to 45% of their starting temperature, and then to 300 K in a few ps. VASP, in r²SCAN+rVV10 without spin, then relaxed each glass's atoms and volume at 0 K. Springs kept the hot anions from pairing. So fast a quench leaves more disorder than a real glass has, and the composition may really crystallise or unmix.", "cell": "Number 4 of 6. One cell's values scatter about the glass's.", "atoms_in_the_cell": {"Al": 9, "In": 29, "O": 60, "Zn": 3}, "structure": {"method": "A learned potential's quench, last relaxed in r²SCAN+rVV10 by our DFT code.", "cubic_cell_side_angstrom": 10.866, "positions_angstrom": {"Al": [[8.11, 7.49, 1.73], [9.94, 9.88, 0.37], [3.28, 4.83, 2.13], [8.71, 1.23, 9.85], [3.76, 9.17, 9.94], [4.48, 3.62, 7.76], [0.95, 4.18, 3.93], [1.1, 0.06, 9.66], [2.93, 0.52, 7.35]], "In": [[0.6, 1.26, 2.09], [2.35, 3.02, 9.82], [9.12, 5.56, 4.95], [7.56, 3.37, 7.34], [3.69, 5.98, 10.33], [9.06, 4.06, 1.85], [7.15, 9.21, 10.26], [0.52, 10.33, 6.18], [4.67, 5.61, 5.56], [1.41, 7.14, 4.36], [3.04, 10.16, 4.31], [8.48, 0.14, 7.09], [0.08, 6.76, 0.22], [1.46, 5.35, 7.28], [5.91, 0.3, 5.16], [8.51, 2.34, 4.52], [6.77, 4.1, 10.35], [4.89, 8.08, 2.45], [6.89, 8.08, 5.06], [0.04, 2.44, 6.87], [5.43, 1.95, 2.21], [9.66, 7.51, 7.61], [3.71, 8.18, 7.16], [3.13, 2.57, 4.58], [6.2, 5.07, 2.63], [1.86, 8.67, 1.61], [9.9, 4.17, 9.48], [5.34, 0.83, 9.0], [6.69, 6.47, 8.14]], "O": [[8.44, 7.77, 3.48], [9.99, 9.52, 7.45], [8.61, 2.83, 10.69], [2.81, 6.55, 6.08], [1.59, 2.76, 3.12], [5.5, 7.43, 6.65], [3.06, 4.15, 0.51], [0.3, 7.51, 2.44], [2.24, 0.98, 5.6], [4.72, 0.27, 6.98], [10.15, 10.41, 2.1], [2.57, 9.65, 6.49], [7.88, 5.78, 1.42], [3.26, 4.74, 8.54], [5.23, 9.33, 4.21], [4.02, 3.67, 6.02], [8.11, 6.76, 6.31], [10.22, 0.33, 10.0], [0.69, 9.19, 4.52], [7.94, 7.95, 8.84], [5.74, 6.54, 4.04], [4.5, 6.09, 1.68], [1.1, 0.75, 7.91], [10.52, 4.75, 0.48], [0.77, 3.63, 8.5], [9.59, 2.15, 2.61], [9.28, 8.18, 0.53], [2.1, 6.8, 0.54], [4.85, 1.24, 0.32], [8.21, 10.75, 0.38], [5.71, 5.84, 9.9], [2.84, 10.48, 9.21], [2.98, 8.22, 3.4], [3.49, 2.1, 8.29], [9.18, 2.13, 8.25], [3.38, 7.69, 9.11], [9.24, 3.74, 6.08], [3.79, 9.2, 0.82], [1.2, 3.82, 5.66], [6.62, 3.43, 1.4], [7.45, 0.33, 8.91], [7.06, 1.13, 3.36], [10.32, 4.86, 3.44], [0.79, 9.41, 10.76], [5.9, 4.77, 7.1], [7.75, 4.24, 3.83], [9.95, 0.99, 5.63], [2.15, 10.75, 2.4], [1.61, 1.36, 0.07], [5.35, 9.61, 9.4], [8.09, 4.87, 8.79], [2.22, 5.32, 3.48], [4.39, 3.72, 3.06], [5.89, 2.89, 8.79], [7.18, 1.75, 6.1], [0.04, 6.51, 5.96], [10.86, 6.28, 8.85], [4.36, 1.02, 3.83], [6.64, 8.36, 1.32], [7.53, 9.91, 5.66]], "Zn": [[10.05, 8.87, 3.36], [3.29, 0.38, 0.9], [8.38, 0.54, 2.16]]}}, "density": {"method": "The volume that VASP's r²SCAN+rVV10 gave after the learned potential's quench.", "known_error": "It was 4% from the measured density (root mean square) in 45 oxide glasses and dense films.", "g_per_cm3": 6.12}, "thermal_conductivity": {"method": "Calculated by the harmonic theory of Allen and Feldman, in r²SCAN+rVV10 without spin, by our plane-wave PAW DFT code. That relaxed the cell's atoms again at its volume, to 0.003 eV/Å, and found its force constants by perturbation theory, at 500 eV and Γ. They were interpolated to 4×4×4 wavevectors, with the long-ranged forces of the Born charges. A mode's diffusivity sums its couplings to the others by the heat flux, and we gave that sum's delta function a Gaussian's standard deviation of 1.1 meV, which is four spacings of the lower half of the modes. The modes have Bose–Einstein statistics, and the structure is frozen at every temperature. Anharmonicity, the long free paths of sound waves, any electrons' heat and a film's interfaces are left out.", "known_error": "It usually reads low, and it failed its check on films. For about 55 bulk oxide glasses at room temperature, it gave a median 0.8 of the measured value, and 0.65 to 1.1 for eight in ten. About a quarter of those were measured as diffusivities, which we multiplied by our own heat capacities. For 19 oxide and nitride films the median was 0.8 too, but that range was 0.5 to 1.6, and it predicted the changes between one laboratory's films no better than assuming none. In–Zn and In–Ga–Zn oxides read 0.45 to 0.75, and no oxide of Hf or Zr could be checked. Other temperatures are nearly unchecked, and the cold values can be much lower still, as Si₃N₄'s was at 100 K.", "at_300_k_w_per_m_k": 0.765, "along_x_y_and_z_at_300_k_w_per_m_k": [0.798, 0.738, 0.759], "by_temperature_w_per_m_k": {"100 K": 0.41, "150 K": 0.549, "200 K": 0.647, "250 K": 0.716, "300 K": 0.765, "400 K": 0.824, "500 K": 0.856, "600 K": 0.875}}, "dielectric_response": {"method": "Perturbation theory in r²SCAN+rVV10 by our DFT code, on a shifted 2×2×2 mesh, with the ions' part from the harmonic modes at Γ. One soft mode can dominate that part in a cell.", "known_error": "These weren't themselves checked against measurements. In 356 oxide cells both constants were a median 2% above those of a method in VASP, whose static constant erred by about 25% against measured oxides. That one was 1.6 to 1.8 times too high for five of nine films with much La or Zr, and only 0.4 to 0.6 of the four highest measured constants, those of Nb₂O₅, SrTa₂O₆, LaLuO₃ and a bismuth borate.", "electronic_dielectric_constant": 4.06, "static_dielectric_constant": 13.3, "mean_born_charges_e": {"Al": 2.78, "In": 3.26, "O": -2.09, "Zn": 2.02}}, "run_times": ["r²SCAN+rVV10 relaxation, perturbation theory with a field and Allen–Feldman sums in our DFT code (101 atoms): 572 s on 16 vCPUs (AMD EPYC)."]}